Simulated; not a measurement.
{"title": "NH₃(g) → NH₂* + H*, at the two atoms of one dimer (bare Si and bare Si) on otherwise H-covered 3C-SiC(001)-2×1", "sort": "dissociative adsorption", "process": "epitaxy on 3C-SiC from the vapour, or its doping, pretreatment or contamination", "equation": "NH₃(g) → NH₂* + H*", "surface": "H-covered 3C-SiC(001)-2×1: rows of dimers, eight to a cell, on the face that ends in Si. Each dangling bond bears H, except at the reacting site. The site is the two atoms of one dimer (Si and Si), which are bare. What it costs to uncover a site isn't counted. In the equation, * marks a group on the surface.", "molecules": ["ammonia"], "series": [{"series": "dissociative adsorption, as the crystal changes (reaction: NH₃(g) → NH₂* + H*; face: (001)-2×1; cover of the other sites: H; site: the two atoms of one dimer)", "what_changes": "the crystal", "here": "3C-SiC, at the two atoms of one dimer (bare Si and bare Si)"}, {"series": "dissociative adsorption, as the reaction changes (crystal: 3C-SiC; face: (001)-2×1; cover of the other sites: H; at the two atoms of one dimer (bare Si and bare Si))", "what_changes": "the reaction", "here": "NH₃(g) → NH₂* + H*"}], "method": {"slab": "The slab has 7 atomic layers, and was built at the bulk's r²SCAN+rVV10 lattice constants. Its lowest two layers are held, as is the underside's ending of H on dimers. The top's reconstruction and cover were chosen, and weren't tested against others. For this record DFT relaxed all but the 48 held atoms of the slab's 142 (Si₆₄C₄₈H₃₀), in a periodic cell of 12.31 by 12.31 Å at 90° (1.52 nm²) that is 22.5 Å high.", "dft": "Plane-wave PAW DFT in our DFT code, with a cutoff of 510 eV (around which the plane waves fade out), a 2×2 mesh of k-points shifted from Γ by 0.5 and 0.5 of a step, Gaussian smearing of 0.02 eV and a dipole correction. Each gas is one molecule in a box, at the same cutoff. Structures were converged on r²SCAN+rVV10's own forces, to 0.03 eV/Å unless a doubt says otherwise, by our optimiser, in which a learned potential only chooses the next point. Each energy is then a single point with a search for lower electronic states, magnetic ones included. The values in HSE06-D3(BJ), rev-vdW-DF2 and RPBE are such single points on r²SCAN+rVV10's structures, and not those methods' own minima or saddles. RPBE has no dispersion term, so can put a state that dispersion binds, as it does a large adsorbed molecule, far too high.", "search": "Paths were searched with the potential PET-MAD (PET-MAD-S 1.6, learned from r²SCAN without spin), with D3(BJ) added. From 2 choices of reacting atoms it relaxed 100 poses with the bonds half made, tried to climb from 6 of them to saddles, and drove the bonds from 10 other starts, and found 11 paths, repeats included. One of the lowest paths was then tried in DFT. Each saddle has a negative curvature in DFT, and was followed down on both sides. A lower path, or another reaction altogether, may exist. Any barrier between the gas and the path's start wasn't searched for in DFT.", "zero_point_terms": "They are harmonic, from the vibrations of 12 atoms at and around the reacting bonds, with all the others held. Each is for r²SCAN+rVV10's own states, and needn't suit a method whose value is between others.", "warnings": "The optimiser's points go through the program's interface for dynamics, which can warn of a trajectory's energy whenever the search jumps to an unrelated structure. A real change of electronic state at a given structure shows against its single point, and is then listed as a doubt."}, "known_errors": ["This sort of step missed our check against measurements. Against 3 measured activation energies of hydrides' and HCl's sticking on Si(001) and Ge(001), with zero-point terms added and the lowest of our mechanisms for each, r²SCAN+rVV10 was off by 0.33 eV on average (98% of their mean size), and too low in each. On the same structures the error was 0.26 eV (77%) in HSE06-D3(BJ), 0.21 eV (62%) in rev-vdW-DF2, 0.19 eV (57%) in RPBE. An apparent activation energy of sticking is only a rough measure of the saddle's energy from the gas.", "In 94 random steps of this kind, a second search with two to four times the tries found a path more than 0.1 eV lower, or one with no barrier, in 6, where barriers averaged 1.0 eV. Six slower ones hadn't ended, and neither search can find a mechanism that wasn't among its routes.", "On our structures, mostly of non-metals, VASP's single points repeated 133 of r²SCAN+rVV10's barriers to 0.008 eV on average (1% of their mean size), and 159 reaction energies to 0.012 eV (1%). A finer k-mesh moved such values by under 0.01 eV on average (under 1%), and by 0.17 eV at most.", "Energies are electronic ones, extrapolated to no smearing, with no zero-point, thermal or entropy terms and no spin–orbit coupling. They hold for this slab and coverage, and the slab's size wasn't varied for this case."], "reacting_bonds": {"site_and_mechanism": "NH₂ goes to a surface Si atom and H to the other", "bonds_to_form": ["N143–Si12", "H144–Si11"], "bonds_to_break": ["N143–H144"]}, "outcome": "One saddle was found on the path.", "values": [{"quantity": "barrier", "definition": "The energy of the saddle less that of the path's start.", "eV": {"r²SCAN+rVV10": 0.8, "HSE06-D3(BJ)": 0.87, "rev-vdW-DF2": 0.79, "RPBE": 0.78}, "agreement": "The slab's 3 methods with dispersion span 0.08 eV, or 10% of r²SCAN+rVV10's value.", "zero_point_term_to_add_eV": {"r²SCAN+rVV10": -0.2}}, {"quantity": "saddle's energy from the gas", "definition": "The energy of the saddle less that of the reactants apart. It's negative where the saddle lies below the gas's level.", "eV": {"r²SCAN+rVV10": -0.98, "HSE06-D3(BJ)": -1.01, "rev-vdW-DF2": -0.8, "RPBE": -0.3}, "agreement": "The slab's 3 methods with dispersion agree on the sign, and span 0.21 eV, or 21% of r²SCAN+rVV10's value. RPBE, without dispersion, has the same sign as r²SCAN+rVV10.", "zero_point_term_to_add_eV": {"r²SCAN+rVV10": -0.04}}, {"quantity": "reverse barrier", "definition": "The energy of the saddle less that of the path's end.", "eV": {"r²SCAN+rVV10": 2.52, "HSE06-D3(BJ)": 2.55, "rev-vdW-DF2": 2.35, "RPBE": 2.36}, "agreement": "The slab's 3 methods with dispersion span 0.20 eV, or 8% of r²SCAN+rVV10's value.", "zero_point_term_to_add_eV": {"r²SCAN+rVV10": -0.07}}, {"quantity": "adsorption energy", "definition": "The energy of the path's start less that of the reactants apart. It's negative where the gas binds. In that state Si12–N143 formed already, though none of the step's bonds has parted. Only places near the reacting sites were searched.", "eV": {"r²SCAN+rVV10": -1.79, "HSE06-D3(BJ)": -1.88, "rev-vdW-DF2": -1.59, "RPBE": -1.09}, "agreement": "The slab's 3 methods with dispersion agree on the sign, and span 0.29 eV, or 16% of r²SCAN+rVV10's value. RPBE, without dispersion, has the same sign as r²SCAN+rVV10.", "zero_point_term_to_add_eV": {"r²SCAN+rVV10": 0.16}}, {"quantity": "reaction energy", "definition": "The energy of the path's end less that of the reactants apart. It's negative where the step releases energy. The product is the minimum in which this path ends, and may not be the lowest.", "eV": {"r²SCAN+rVV10": -3.5, "HSE06-D3(BJ)": -3.56, "rev-vdW-DF2": -3.15, "RPBE": -2.66}, "agreement": "The slab's 3 methods with dispersion agree on the sign, and span 0.41 eV, or 12% of r²SCAN+rVV10's value. RPBE, without dispersion, has the same sign as r²SCAN+rVV10.", "zero_point_term_to_add_eV": {"r²SCAN+rVV10": 0.03}}], "rate_constants": {"about": "log₁₀ of rates in s⁻¹ over one saddle at one site, by harmonic transition-state theory. Each takes its method's energies, and r²SCAN+rVV10's quantum vibrations of the atoms that the zero-point terms cover, with those under 50 cm⁻¹ raised to that. The spread is that of the methods with dispersion. It isn't the whole error, since tunnelling, other paths, anharmonic motion and the other atoms' entropy are left out. None is given where a barrier is too low for the theory, or from a molecule that the method binds by under 3kT. They haven't been checked against measurements, and aren't rates of growth or etching.", "tables": [{"of": "From the gas over the saddle. It's for a free site and an ideal gas at 1 Torr, and holds while adsorbed molecules mostly desorb again. None is given where they would mostly fill the site.", "rates": [{"celsius": 1600, "log10_per_second": {"r²SCAN+rVV10": null, "HSE06-D3(BJ)": null, "rev-vdW-DF2": 4.7, "RPBE": 3.4}}]}, {"of": "From the path's start over the saddle. The molecule can desorb instead, so this doesn't rank gases by how readily they react.", "rates": [{"celsius": 1100, "log10_per_second": {"r²SCAN+rVV10": 10.3, "HSE06-D3(BJ)": 10.0, "rev-vdW-DF2": 10.3, "RPBE": 10.4}, "spread_in_decades": 0.3}, {"celsius": 1350, "log10_per_second": {"r²SCAN+rVV10": 10.7, "HSE06-D3(BJ)": 10.5, "rev-vdW-DF2": 10.7, "RPBE": 10.7}, "spread_in_decades": 0.2}, {"celsius": 1600, "log10_per_second": {"r²SCAN+rVV10": 11.0, "HSE06-D3(BJ)": 10.8, "rev-vdW-DF2": 11.0, "RPBE": 11.0}, "spread_in_decades": 0.2}]}, {"of": "Backwards from the path's end over the saddle.", "rates": [{"celsius": 1100, "log10_per_second": {"r²SCAN+rVV10": 3.9, "HSE06-D3(BJ)": 3.7, "rev-vdW-DF2": 4.5, "RPBE": 4.4}, "spread_in_decades": 0.8}, {"celsius": 1350, "log10_per_second": {"r²SCAN+rVV10": 5.3, "HSE06-D3(BJ)": 5.1, "rev-vdW-DF2": 5.8, "RPBE": 5.7}, "spread_in_decades": 0.7}, {"celsius": 1600, "log10_per_second": {"r²SCAN+rVV10": 6.3, "HSE06-D3(BJ)": 6.2, "rev-vdW-DF2": 6.7, "RPBE": 6.7}, "spread_in_decades": 0.5}]}]}, "notes": ["HSE06-D3(BJ)'s values are less sure, since the program warned of the surface before the step (dispersion reference change)."], "states": {"about": "All of these are r²SCAN+rVV10's, unless a key names another method. An atom's number is its place in the cell, and a bonded neighbour is any atom within about 1.3 times the sum of the covalent radii, which at a saddle can be a mere contact. Energies count from the surface before the step, with any arriving gas far away. An imaginary wavenumber is from DFT's curvature along a direction that the optimiser's model gave, so its size is a lower limit. Stiff vibrations are the harmonic ones above 1300 cm⁻¹, of the atoms around the reacting bonds alone. Bader's charges are left out where their basins were doubtful, and on a slab with covalent bonds between like atoms, where their signs can mislead. Löwdin's are on another scale, and are too positive by the electrons that their orbitals miss, as their mean shows. A slab's gap and edges are those of the whole thin slab at its k-points, surface states and underside included, so they aren't the material's own. Those points omit Γ, so they can overstate even the slab's gap, and serve only to compare states. Where a molecule has no bound empty level, its LUMO is a state of its box. The dipole is the whole cell's, and is positive where its positive end is on top.", "in_order": [{"state": "the surface before the step", "is": "a minimum", "bonded_neighbours_Å": {"Si11": "C23 1.99, C27 1.99, Si12 2.37", "Si12": "C24 1.83, C28 1.83, Si11 2.37"}, "loewdin_charges_e": {"Si11": 0.19, "Si12": 0.81, "mean of all atoms": 0.04}, "gap_eV": {"r²SCAN+rVV10": 1.06, "HSE06-D3(BJ)": 1.6}, "band_edges_from_the_vacuum_eV": {"r²SCAN+rVV10": {"highest_filled": -4.86, "lowest_empty": -3.8}, "HSE06-D3(BJ)": {"highest_filled": -5.12, "lowest_empty": -3.51}}, "dipole_e_Å": 0.03}, {"state": "the arriving gas", "is": "a molecule of NH₃", "lengths_Å": {"N143–H144": 1.01}, "stiff_vibrations_per_cm": [1670, 1671, 3473, 3592, 3595], "bonded_neighbours_Å": {"N143": "H144 1.01, H145 1.01, H146 1.01", "H144": "N143 1.01"}, "loewdin_charges_e": {"N143": -0.82, "H144": 0.33, "mean of all atoms": 0.04}, "homo_lumo_gap_eV": {"r²SCAN+rVV10": 6.23, "HSE06-D3(BJ)": 6.76}}, {"state": "the path's start", "is": "a minimum", "energy_eV": -1.79, "lengths_Å": {"N143–Si12": 1.93, "H144–Si11": 3.14, "N143–H144": 1.02}, "stiff_vibrations_per_cm": [1310, 1594, 1631, 3373, 3473, 3492], "bonded_neighbours_Å": {"Si11": "C27 1.98, C23 1.98, Si12 2.37", "Si12": "C24 1.86, C28 1.86, N143 1.93, Si11 2.37", "N143": "H146 1.02, H145 1.02, H144 1.02, Si12 1.93", "H144": "N143 1.02"}, "loewdin_charges_e": {"Si11": 0.08, "Si12": 0.85, "N143": -0.63, "H144": 0.37, "mean of all atoms": 0.04}, "gap_eV": {"r²SCAN+rVV10": 1.49, "HSE06-D3(BJ)": 1.95}, "dipole_e_Å": 0.55}, {"state": "the saddle", "is": "a saddle", "energy_eV": -0.98, "lengths_Å": {"N143–Si12": 1.84, "H144–Si11": 1.9, "N143–H144": 1.39}, "angles_deg": {"H144–N143–Si12": 82, "N143–H144–Si11": 128}, "imaginary_wavenumber_per_cm": 1414, "stiff_vibrations_per_cm": [1545, 3448, 3542], "bonded_neighbours_Å": {"Si11": "H144 1.90, C23 1.93, C27 1.93, Si12 2.33", "Si12": "N143 1.84, C28 1.85, C24 1.85, Si11 2.33", "N143": "H145 1.02, H146 1.02, Si12 1.84", "H144": "Si11 1.90"}, "loewdin_charges_e": {"Si11": 0.24, "Si12": 0.92, "N143": -0.73, "H144": 0.17, "mean of all atoms": 0.04}, "gap_eV": {"r²SCAN+rVV10": 1.85, "HSE06-D3(BJ)": 2.32}, "dipole_e_Å": 0.39}, {"state": "the path's end", "is": "a minimum", "energy_eV": -3.5, "lengths_Å": {"N143–Si12": 1.71, "H144–Si11": 1.49, "N143–H144": 3.62}, "stiff_vibrations_per_cm": [1560, 2183, 3554, 3660], "bonded_neighbours_Å": {"Si11": "H144 1.49, C27 1.88, C23 1.88, Si12 2.36", "Si12": "N143 1.71, C24 1.89, C28 1.90, Si11 2.36", "N143": "H145 1.01, H146 1.01, Si12 1.71", "H144": "Si11 1.49"}, "loewdin_charges_e": {"Si11": 0.62, "Si12": 0.95, "N143": -0.86, "H144": -0.08, "mean of all atoms": 0.04}, "gap_eV": {"r²SCAN+rVV10": 2.49, "HSE06-D3(BJ)": 3.04}, "dipole_e_Å": 0.28}]}, "structures": {"about": "Positions in Å of the reacting groups and the atoms that hold them, with the vacuum along +z. The slab is periodic in its plane, so two bonded atoms may be printed a cell apart. The minima and saddles are r²SCAN+rVV10's.", "the path's start": "Si11 6.37 6.16 13.97; Si12 8.72 6.16 13.66; C23 6.17 4.60 12.75; C24 9.22 4.61 12.77; C27 6.17 7.71 12.75; C28 9.22 7.71 12.77; N143 9.48 6.16 15.43; H144 8.69 6.15 16.08; H145 10.05 6.98 15.61; H146 10.06 5.33 15.61", "the saddle": "Si11 6.48 6.15 13.85; Si12 8.80 6.16 13.65; C23 6.16 4.59 12.76; C24 9.24 4.59 12.77; C27 6.15 7.72 12.76; C28 9.24 7.72 12.76; N143 8.95 6.15 15.48; H144 7.56 6.14 15.40; H145 9.32 6.99 15.91; H146 9.38 5.34 15.92", "the path's end": "Si11 6.49 6.16 13.77; Si12 8.84 6.15 13.83; C23 6.17 4.61 12.75; C24 9.22 4.62 12.78; C27 6.17 7.71 12.75; C28 9.22 7.69 12.78; N143 9.38 6.09 15.45; H144 5.77 6.16 15.08; H145 8.74 6.33 16.19; H146 10.34 6.15 15.74"}, "run_times": ["relaxations with the learned potential PET-MAD and D3(BJ) (142 atoms): 204 s on 8 vCPUs (AMD EPYC).", "search for the step's paths with the learned potential PET-MAD and D3(BJ) (146 atoms): 2,369 s on 16 vCPUs (Intel Xeon).", "r²SCAN+rVV10 relaxation in our DFT code, with the learned potential PET-MAD choosing the steps, 3 runs (142 to 146 atoms): 69 to 186 s each on 16 vCPUs (AMD EPYC, Intel Xeon).", "r²SCAN+rVV10 single point in our DFT code, with a search for lower electronic states, 6 runs (142 to 146 atoms): 130 to 339 s each on 16 vCPUs (AMD EPYC, AMD EPYC 9755, Intel Xeon).", "r²SCAN+rVV10 relaxation of a molecule in our DFT code, with the learned potential PET-MAD choosing the steps (4 atoms): 12 s on 8 vCPUs (AMD EPYC).", "r²SCAN+rVV10 single point of a molecule in our DFT code, with a search for lower electronic states (4 atoms): 13 s on 8 vCPUs (AMD EPYC).", "r²SCAN+rVV10 search for saddles and their ends in our DFT code, with the learned potential PET-MAD choosing the steps (146 atoms): 446 s on 16 vCPUs (AMD EPYC).", "rev-vdW-DF2 single point of a molecule in our DFT code, with a search for lower electronic states (4 atoms): 10 s on 8 vCPUs (AMD EPYC).", "RPBE single point of a molecule in our DFT code, with a search for lower electronic states (4 atoms): 6 s on 8 vCPUs (AMD EPYC).", "HSE06-D3(BJ) single point of a molecule in our DFT code, with a search for lower electronic states (4 atoms): 11 s on 8 vCPUs (AMD EPYC).", "rev-vdW-DF2 single point in our DFT code, with a search for lower electronic states (142 atoms): 78 s on 16 vCPUs (AMD EPYC).", "RPBE single point in our DFT code, with a search for lower electronic states (142 atoms): 84 s on 16 vCPUs (AMD EPYC).", "HSE06-D3(BJ) single point in our DFT code, with a search for lower electronic states (142 atoms): 20 s on one H200.", "rev-vdW-DF2 single points on 3 structures in our DFT code, with a search for lower electronic states (146 atoms): 818 s on 16 vCPUs (Intel Xeon).", "RPBE single points on 3 structures in our DFT code, with a search for lower electronic states (146 atoms): 334 s on 16 vCPUs (AMD EPYC).", "HSE06-D3(BJ) single points on 3 structures in our DFT code, with a search for lower electronic states (146 atoms): 54 s on one H100.", "r²SCAN+rVV10 force constants by finite differences in our DFT code, 4 runs (142 to 146 atoms): 419 to 1,476 s each on 16 vCPUs (AMD EPYC, Intel Xeon).", "r²SCAN+rVV10 force constants by finite differences in our DFT code (4 atoms): 40 s on 8 vCPUs (AMD EPYC)."]}